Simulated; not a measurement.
{"formula": "LaCmZr2O7", "space_group": "Imma", "property": "refractive index and optical absorption", "method": {"name": "r²SCAN by independent particles, moved to HSE06's gap, without excitons, local fields, phonons or spin–orbit coupling", "program": "dft", "known_error": "We have no test on magnets, and in our tests on 54 other crystals with direct gaps over 1.2 eV, it missed the refractive index measured below the gap by 3% on average."}, "notes": ["Spin–orbit coupling, which is left out, narrows the band gap by an estimated 0.31 eV, and may move the onsets by as much.", "The onsets share the error of HSE06's gap. We have no test on such magnets, and in our tests on four magnetic dioxides of actinides HSE06 missed the measured gap by 0.3 eV on average.", "The remaining notes are on the crystal's structure and ground state.", "Nearly all the compounds of Cm from which the hull is built are copies of like elements' compounds, so a missing competing phase is likelier than usual.", "The gap in r²SCAN is typically 20 to 30% too narrow, by our tests.", "With spin–orbit coupling a gap in r²SCAN is usually too narrow, so it needn't be nearer the real one than the gap without.", "r²SCAN can choose the wrong magnetic order, or give one to a crystal that really has none."], "structure": {"cell": {"a": 7.6, "b": 7.594, "c": 10.746}, "sites": [["La", "4a", 0, 0, 0], ["Cm", "4c", 0.25, 0.25, 0.25], ["Zr", "4b", 0, 0, 0.5], ["Zr", "4d", 0.25, 0.25, 0.75], ["O", "4e", 0, 0.25, 0.1294], ["O", "4e", 0, 0.25, 0.4166], ["O", "4e", 0, 0.25, 0.8329], ["O", "16j", 0.2073, 0.0406, 0.6259]], "relaxed_in": "r²SCAN", "starting_structure": "a guess, made by putting other elements into another crystal's structure, with its cell estimated from like compounds, by learned potentials and a fit to DFT's volumes"}, "values": {"refractive_index_at_long_wavelengths": 2.04, "electronic_permittivity": 4.17, "refractive_index_at_589_nm": 2.08, "birefringence_at_long_wavelengths": 0.003, "birefringence_at_589_nm": 0.003, "abbe_number": 41, "onset_of_direct_absorption_at_1_per_μm_eV": 5.1, "onset_above_band_gap_eV": 0.44, "onset_of_direct_absorption_at_10_per_μm_eV": 6.03, "direct_absorption_at_589_nm_per_μm": 0, "efficiency_of_an_ideal_solar_cell_0.5_μm_thick_by_direct_absorption_percent": 0.0}, "ground_state": {"method": "r²SCAN", "program": "dft", "energy_above_hull_meV_per_atom": 0, "magnetic_order": "antiferromagnetic"}, "notes_on_the_results": {"notes": ["Every transition is moved up by 1.35 eV, which makes the least direct gap 4.91 eV, as in HSE06. The band gap in HSE06 is 4.66 eV, and without phonons nothing is absorbed between the two.", "The transition across r²SCAN's least direct gap, at Γ, is weak: its Kane energy 2|p|²/m is 0.08 eV, as a mean over polarisations (0.15 along a, 0.00 along b and 0.08 along c). The first transition at that point whose mean Kane energy is 1 eV or more lies 1.73 eV higher.", "The polarisations' onsets lie close together: their spread, from where one reaches 1 per μm to where all do, is 0.04 eV.", "Up to 12 eV, the mean ε₂, smoothed by 0.1 eV, has peaks of 6.0 at 7.3 eV and 5.4 at 10.2 eV.", "In a magnet one shift for all transitions is crude, and those within an ion's own shell, which colour many such crystals, are missing. If p, d or f levels of Cm form a band edge, spin–orbit coupling mixes them, which can brighten a weak or forbidden transition, though not one that parity forbids. r²SCAN misplaces the f levels of La and Cm, so the transitions from or to them are unreliable."]}, "run_times": {"this_property": ["HSE06 single point with band energies (22 atoms, 16 k-points, bands at 5 k-points, spin-polarised): 4.1 min on 16 vCPUs (Intel Xeon).", "r²SCAN single point with independent-particle optics, 2 runs (22 atoms, 5×5×5 k-mesh, spin-polarised): 93 s (1 k-point for the optics, 107 empty bands) and 22 min (135 empty bands, k·p interpolation between the k-points) on 16 vCPUs (Intel Xeon).", "Together these used 7.4 vCPU-hours."]}}